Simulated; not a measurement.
{"formula": "Cu3Mo2O9", "space_group": "P-1", "property": "vacancy", "of": {"defect": "O vacancy", "site": ["O", "2i", 0.0288, 0.0185, 0.3346], "charge": 0}, "method": {"name": "r²SCAN supercell, relaxed in a fixed cell", "program": "dft", "known_error": "In 25 pure metals the vacancy's energy was 0.3 eV from the measured one on average and up to 1.1 eV off, and O's in twelve oxides 0.8 eV and up to 1.9; no alloy or metallic compound was checked, and of magnetic compounds only two oxides, whose O vacancies were 0.3 and 0.9 eV too high."}, "notes": ["Those differ slightly, which adds to the error of any difference between the runs, and can by itself fail a check.", "It is in an antiferromagnetic supercell of 112 atoms that repeats every 10.9 Å.", "In the compound the chemical potential of O is at most its element's, and wherever it is lower, the vacancy costs less by as much.", "Only the neutral defect was calculated, though in a crystal with a gap a charged one may cost less.", "An element's sites are numbered in the order in which the structure lists them.", "The remaining notes are on the crystal's structure and ground state.", "r²SCAN can choose the wrong magnetic order, or give one to a crystal that really has none."], "caution": "The crystal's structure or ground state is in some doubt; see the notes after the results.", "values": {"formation_energy_with_its_atom_put_in_its_element_eV": 2.43, "the_same_with_no_atom_moved_eV": 3.02, "element_as": "O₂ molecules", "change_of_net_moment_muB": 0.0}, "structure": {"cell": {"a": 7.274, "b": 7.779, "c": 8.066, "alpha": 66.25, "beta": 89.92, "gamma": 66.55}, "sites": [["Cu", "2i", 0.0692, 0.1536, 0.4751], ["Cu", "2i", 0.1311, 0.7847, 0.9085], ["Cu", "2i", 0.2895, 0.905, 0.2689], ["Mo", "2i", 0.2042, 0.285, 0.8125], ["Mo", "2i", 0.4381, 0.3292, 0.2921], ["O", "2i", 0.0288, 0.0185, 0.3346], ["O", "2i", 0.1224, 0.5398, 0.7856], ["O", "2i", 0.0925, 0.2896, 0.6177], ["O", "2i", 0.1371, 0.127, 0.0226], ["O", "2i", 0.2565, 0.5941, 0.1626], ["O", "2i", 0.3073, 0.1704, 0.3592], ["O", "2i", 0.3885, 0.7598, 0.8407], ["O", "2i", 0.4232, 0.6969, 0.5133], ["O", "2i", 0.4686, 0.1777, 0.8273]], "relaxed_in": "r²SCAN", "starting_structure": "a calculated one from the Materials Project"}, "ground_state": {"method": "r²SCAN", "program": "dft", "energy_above_hull_meV_per_atom": 2, "magnetic_order": "antiferromagnetic"}, "notes_on_the_results": {"notes": ["Of the sites that DFT relaxed, the cheapest is O1.", "Relaxing moves the nearest atoms: 4 Cu by 0.04 Å outwards on average. The only distance that shortens by 0.4 Å or more, to under 3.6 Å, is O–O, from 3.85 to 3.33 Å.", "The crystal's gap in r²SCAN is 1.26 eV, and the vacancy leaves 1.0 electrons in it, about 0.6 eV above the valence band. Its empty levels lie down to about 0.3 eV under the conduction band, and further filled levels lie up to about 0.1 eV above the valence band.", "A learned potential (PET-OMat) gave DFT its first guesses, and found no other low minimum by pushing the atoms around this vacancy. From the undistorted crystal, DFT reached the same energy. Also relaxed: O8 from its first guess, whose vacancy moves to a neighbouring O9 site, 0.76 eV higher; O5 from its first guess, 0.91 eV higher (its largest move is O's 1.69 Å, its shortest new contact is Mo–O at 1.92 Å and its highest filled level lies about 1.1 eV above the valence band); O4, 0.96 eV higher (its largest move is O's 1.02 Å, its shortest new contact is Mo–O at 2.00 Å and its highest filled level lies about 1.1 eV above the valence band); O7, 0.99 eV higher; O6, 1.21 eV higher; O9, 1.22 eV higher; O8 from the undistorted crystal, 1.67 eV higher; O5 from the undistorted crystal, 2.01 eV higher. Further sites were relaxed only with that potential, which puts O3 and O2 higher, though it can misrank them.", "The remaining notes are on the crystal's structure and ground state.", "Without a U, the gap in r²SCAN of a compound with moments on an open d shell can be several times too narrow."]}, "run_times": {"this_property": ["The learned potential PET-OMat, relaxations of a supercell with a vacancy (111 atoms, 9 defect positions): 5.7 min on 16 vCPUs (AMD EPYC).", "r²SCAN relaxation in a fixed cell, with its SCF unconverged, 2 runs (111 atoms, 4 k-points, spin-polarised, 2 steps): 24 to 27 min each on 16 vCPUs (AMD EPYC).", "r²SCAN relaxation in a fixed cell, 2 runs (111 atoms, 4 k-points, spin-polarised): 62 min (9 steps) and 77 min (8 steps) on 32 vCPUs (AMD EPYC).", "r²SCAN relaxation in a fixed cell, 2 runs (111 atoms, 4 k-points, spin-polarised): 32 min (8 steps) and 41 min (12 steps) on 16 vCPUs (AMD EPYC).", "r²SCAN relaxation in a fixed cell, 13 runs (4 k-points, spin-polarised): from 1.7 min (111 atoms, 5 steps) to 5.1 min (111 atoms, 15 steps) on 16 vCPUs (AMD EPYC), summing to 41 min.", "r²SCAN single point, 22 runs (spin-polarised): from 17 s (56 atoms, 8 k-points) to 3.4 min (111 atoms, 12 k-points) on 16 vCPUs, summing to 30 min.", "r²SCAN single point, 2 runs (111 atoms, 4 k-points, spin-polarised): 4.7 to 6.2 min each on 16 vCPUs (AMD EPYC).", "Together these used 131 vCPU-hours.", "Its runs, timed or not, include those on the perfect crystal, but not any shared ones behind its element's energy."]}}